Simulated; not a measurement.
{"formula": "PuIBrCl", "space_group": "Imm2", "property": "refractive index and optical absorption", "method": {"name": "r²SCAN+rVV10 by independent particles, moved to HSE06's gap, without excitons, local fields, phonons or spin–orbit coupling", "program": "dft", "known_error": "We have no test on magnets, and in our tests on 54 other crystals with direct gaps over 1.2 eV, it missed the refractive index measured below the gap by 3% on average."}, "notes": ["Spin–orbit coupling, which is left out, splits a partly filled f shell, and may change the gap and this spectrum markedly.", "The onsets share the error of HSE06's gap. We have no test on such magnets, and in our tests on four magnetic dioxides of actinides HSE06 missed the measured gap by 0.3 eV on average.", "Coordinates of k are in the reciprocal axes of the conventional cell.", "The remaining notes are on the crystal's structure and ground state.", "A partly filled 5f shell has several states in r²SCAN, and a calculation can end in one that is up to 0.1 eV per atom above the lowest, with another gap and another ranking of the magnetic orders.", "r²SCAN puts the filled 5f levels of plutonium too high and the empty ones too low, so the real gap may be much wider than r²SCAN's, as it was by 1.5 to 2 eV in our tests of three dioxides.", "r²SCAN+rVV10 can choose the wrong magnetic order, or give one to a crystal that really has none."], "caution": "Some of these results are doubtful; see the notes after them.", "values": {"refractive_index_at_long_wavelengths": 1.88, "electronic_permittivity": 3.54, "refractive_index_at_589_nm": 1.93, "refractive_index_at_589_nm_by_polarisation": {"along a": 2.03, "along b": 1.86, "along c": 1.9}, "birefringence_at_long_wavelengths": 0.143, "birefringence_at_589_nm": 0.17, "abbe_number": 23, "onset_of_direct_absorption_at_1_per_μm_eV": 3.47, "onset_above_band_gap_eV": 0.77, "onset_of_direct_absorption_at_10_per_μm_eV": 3.63, "direct_absorption_at_589_nm_per_μm": 0, "efficiency_of_an_ideal_solar_cell_0.5_μm_thick_by_direct_absorption_percent": 1.5}, "structure": {"cell": {"a": 4.376, "b": 5.452, "c": 12.308}, "sites": [["Pu", "2a", 0, 0, 0], ["I", "2b", 0, 0.5, 0.3218], ["Br", "2b", 0, 0.5, 0.6512], ["Cl", "2b", 0, 0.5, -0.0052]], "relaxed_in": "r²SCAN+rVV10", "starting_structure": "a calculated one from the Alexandria database"}, "ground_state": {"method": "r²SCAN+rVV10", "program": "dft", "energy_above_hull_meV_per_atom": 64, "magnetic_order": "ferromagnetic", "kind_of_order_is_decided_in_this_method": false}, "notes_on_the_results": {"notes": ["Every transition is moved up by 2.32 eV, which makes the least direct gap 3.18 eV, as in HSE06. The band gap in HSE06 is 2.70 eV, and without phonons nothing is absorbed between the two.", "The transition across r²SCAN+rVV10's least direct gap, at the zone-boundary point k = (0.5, 0.5, 0), is forbidden or nearly so: its Kane energy 2|p|²/m is under 0.01 eV. No transition at that point up to 3.0 eV higher has a mean Kane energy of 1 eV.", "Some polarisation reaches 1 per μm at 3.43 eV, and at 3.51 eV all of them do, a spread of 0.08 eV. By axis, it is first reached at 3.51 eV along a, 3.48 eV along b and 3.43 eV along c.", "Up to 10 eV, the mean ε₂, smoothed by 0.1 eV, has 5 peaks, of which the lowest in energy and the most prominent are 1.3 at 3.7 eV, 1.9 at 5.3 eV, 3.7 at 7.3 eV and 3.5 at 8.5 eV.", "Sunlight (AM1.5G) offers 4.0 mA/cm² above the band gap of 2.70 eV, of which a film 500 nm thick on a mirror, with no reflection at its front, absorbs 0.7 by direct transitions. With only the radiative loss of a perfect absorber with that gap, a film's efficiency would be 1.5%. With so indirect a gap a real film also absorbs with a phonon's help, as silicon does, and could be far more efficient. That is as uncertain as the absorption near the edge.", "The shift exceeds the gap that it corrects, so the strength of the absorption near the edge is uncertain. Where that absorption is strong, the index is uncertain too, even at long wavelengths. In a magnet one shift for all transitions is crude, and those within an ion's own shell, which colour many such crystals, are missing. Local fields would lower the index and the absorption most for light polarised perpendicular to its layers. In our tests on four layered semiconductors, that index less the one within the layers was 0.2 to 0.6 too high, so a large birefringence may be half the real one, and a small one many times too small or of the wrong sign. With Pu, spin–orbit coupling could lower the edge by anything from almost nothing to about 1.2 eV, and no value from this spectrum is corrected for that. If p, d or f levels of Pu and I form a band edge, spin–orbit coupling mixes them, which can brighten a weak or forbidden transition, though not one that parity forbids, and can shrink the spread between polarisations. r²SCAN+rVV10 misplaces the f levels of Pu, so the transitions from or to them are unreliable.", "The remaining notes are on the crystal's structure and ground state.", "The ground state's moments on plutonium are the spins alone, without the orbital moments that spin–orbit coupling brings. The real moments on plutonium, and their order, may be quite different, or they may vanish.", "The magnetic order is undecided, since the lowest states are too close to rank with confidence."]}, "run_times": {"this_property": ["HSE06 single point with band energies, 2 runs (4 atoms, 48 k-points, bands at 4 k-points, spin-polarised): 1.8 to 7.6 min each on 16 vCPUs (Intel Xeon).", "PBEsol+U single point, 2 runs (4 atoms, 32 k-points, spin-polarised): 11 to 12 s each on 4 vCPUs (Intel Xeon).", "PBEsol+U search for the lowest filling of the orbitals (4 atoms, 32 k-points, spin-polarised, light settings): 80 s on 4 vCPUs (Intel Xeon).", "r²SCAN+rVV10 single point with independent-particle optics, 2 runs (4 atoms, 432 k-points, spin-polarised): 3.8 min (1 k-point for the optics, 20 empty bands) and 9.9 min (38 empty bands, k·p interpolation between the k-points) on 4 vCPUs (Intel Xeon).", "Together these used 3.5 vCPU-hours."]}}